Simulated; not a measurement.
{"formula": "LuCuSn", "space_group": "P6_3mc", "property": "Bader charges", "method": {"name": "r²SCAN, with Bader's analysis of the density", "program": "our DFT code", "known_error": "In our tests on over 100 crystals, our DFT code's and VASP's mean charges of an element differed by 0.01 e in the median, and by about 0.3 e at most, in perchlorates, where our DFT code's match a calculation with all the electrons."}, "notes": ["A Bader charge is not an oxidation state: in a salt it's usually smaller, and in an alloy it also counts how the atoms share the space.", "Our own script averages the atoms' charges, and gives any maximum of the density on a bond between two like atoms of a non-metal or metalloid to those atoms.", "Electrons between the atoms, as in an electride, count as an atom's unless the density has a maximum there.", "The values leave out spin–orbit coupling.", "The remaining notes are on the crystal's structure and ground state.", "A real form can lie above another if it is made at high pressure or temperature. DFT can also misrank two forms, as r²SCAN puts rutile above anatase, and hcp Co above bcc."], "values": {"mean_charges_e": {"Lu": 1.57, "Cu": -0.65, "Sn": -0.92}, "mean_basin_volumes_Å3": {"Lu": 15.6, "Cu": 17.8, "Sn": 27.8}}, "structure": {"cell": {"a": 4.457, "c": 7.114}, "sites": [["Lu", "2a", 0, 0, 0], ["Cu", "2b", "1/3", "2/3", 0.1679], ["Sn", "2b", "1/3", "2/3", 0.7689]], "relaxed_in": "r²SCAN", "starting_structure": "a calculated one from the Materials Project"}, "ground_state": {"method": "r²SCAN", "program": "our DFT code", "energy_above_hull_meV_per_atom": 14, "magnetic_order": "none"}, "notes_on_the_results": {"notes": ["The remaining notes are on the crystal's structure and ground state.", "The crystal lies 14 meV per atom above another structure of this formula, one built by analogy with a form of LuAuSn, in space group F-43m."]}, "run_times": {"this_property": ["Our DFT code, r²SCAN single point with Bader charges (6 atoms, 847 k-points): 24 s on 4 vCPUs (AMD EPYC)."]}}